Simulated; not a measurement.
{"formula": "CdIn2S4", "space_group": "Fd-3m", "property": "the electronic and static permittivities, Born charges and optical vibrations at Γ", "method": {"name": "the dielectric response, starting from the crystal as relaxed in r²SCANh", "program": "our DFT code", "run_in": "r²SCANh", "by_quantity": ["birefringence: r²SCANh, of the electrons alone, at long wavelengths; in size", "refractive index: r²SCANh, of the electrons alone, at long wavelengths"], "in_general": "Perturbation theory gives the electronic permittivity and, except in most magnets, the Born charges. Where it can't take the ground state's functional, another stands in. Harmonic vibrations give the ions' part. Against measurements, r²SCAN's electronic permittivity was typically 5% off (HSE06's 2%), at worst 31% high or 66% low, and the top frequency 3%. Across 120 crystals, r²SCAN's static permittivity was typically 4% off below 20, and 21% above. Our DFT code gives the electrons' response and force constants. A repeat uses VASP. Our own scripts take slopes where runs give only forces or Berry phases, impose symmetry and sum rules, find the modes, and apply Gonze and Lee's formulas.", "caveats": ["Our DFT code calculated the response to a field and the vibrations at Γ by perturbation theory in r²SCANh, for the relaxed crystal. The force constants come from a coarser k-mesh than usual, and are corrected by the change that r²SCAN shows between the two. The field's k-mesh was a little too coarse. So the response is corrected by two thirds of the change that r²SCAN shows from that mesh to a converged one, since HSE06's electronic permittivity changed by about that share in our tests.", "It is calculated as a normal spinel, with all the Cd on the tetrahedral sites. Real samples can be partly inverted."]}, "structure": {"origin_choice": 2, "cell": {"a": 10.889}, "sites": [["Cd", "8a", 0.125, 0.125, 0.125], ["In", "16d", 0.5, 0.5, 0.5], ["S", "32e", 0.2595, 0.2595, 0.2595]], "relaxed_in": "r²SCANh", "starting_structure": "a measured one from the Crystallography Open Database"}, "values": {"electronic_permittivity": 6.04, "static_permittivity": 12.2, "refractive_index": 2.457, "birefringence": 0, "lowest_optical_vibration_at_Γ_in_cm⁻¹": 55, "highest_vibration_at_Γ_without_the_longitudinal_shift_in_cm⁻¹": 365, "highest_vibration_at_Γ_with_the_longitudinal_shift_in_cm⁻¹": 365}, "notes_on_the_results": {"notes": ["Our DFT code calculated the response to a field and the vibrations at Γ by perturbation theory in r²SCANh, for the relaxed crystal. The force constants come from a coarser k-mesh than usual, and are corrected by the change that r²SCAN shows between the two. The field's k-mesh was a little too coarse. So the response is corrected by two thirds of the change that r²SCAN shows from that mesh to a converged one, since HSE06's electronic permittivity changed by about that share in our tests. Uncorrected, its mean is 5.85.", "Electronic permittivity ε∞, with the ions held: 6.04. Well below the gap and above the vibrations, the mean gives a refractive index of 2.457.", "Born charges in e, as means over directions: Cd +2.51, In +3.45 (principal values +3.02, +3.02 and +4.32), S −2.35 (principal values −2.78, −2.14 and −2.14).", "Static permittivity, with the ions free and the cell held: 12.2. Of the 6.19 that the ions add to the mean, 4.96 comes from the vibration at 213 cm⁻¹ (kinetic energy 69% S and 31% In) and 0.62 from that at 302 cm⁻¹ (87% S). The lowest vibration that adds 0.1 or more is at 72 cm⁻¹ (46% Cd, 42% In and 13% S), and adds 0.16. The polar vibrations' mean frequency, weighted by what each adds and taken over inverse squares, is 196 cm⁻¹.", "Optical vibrations at Γ, without the longitudinal shift, in cm⁻¹: 55 (×3), 72* (×3), 83 (×2), 93 (×3), 173* (×3), 174 (×3), 187 (×2), 190, 213* (×3), 228 (×3), 242 (×3), 280 (×2), 302* (×3), 307 (×3), 361, 365. Those marked * are infrared-active. The lowest one's kinetic energy is 87% In and 13% S, and the highest one's 100% S. With the field that a long polar wave brings, the polar vibrations reach 337 cm⁻¹ at most, so the highest frequency is still the 365 of one that isn't polar."]}, "run_times": {"this_calculation": ["Our DFT code, r²SCANh DFPT Γ-point phonons with their ground state (14 atoms, 3×3×3 k-mesh): 6.3 min on 32 vCPUs (AMD EPYC).", "Our DFT code, r²SCAN DFPT Γ-point phonons with their ground state, 2 runs (14 atoms): 66 s (4×4×4 k-mesh) and 87 s (3×3×3 k-mesh) on 16 vCPUs (AMD EPYC).", "Our DFT code, r²SCANh single point (14 atoms, 16 k-points): 13 s on 16 vCPUs (AMD EPYC).", "Our DFT code, r²SCANh DFPT permittivity and Born charges with their ground state (14 atoms, 16 k-points): 55 s on 16 vCPUs (AMD EPYC).", "Our DFT code, r²SCAN DFPT permittivity and Born charges with their ground state (14 atoms, 16 k-points): 53 s on 4 vCPUs (AMD EPYC).", "Our DFT code, r²SCAN DFPT permittivity and Born charges with their ground state (14 atoms, 4×4×4 k-mesh, 8×8×8 k-mesh for the field's response in a reduced basis): 1.8 min on 16 vCPUs (AMD EPYC).", "Together these used 4.9 vCPU-hours."]}}